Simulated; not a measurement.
{"formula": "Mn2Pd3Au3", "space_group": "Immm", "property": "relaxed structure and formation energy", "method": {"name": "r²SCAN", "program": "dft", "known_error": "On magnetic metals in our tests, it missed measured formation enthalpies by 0.08 eV per atom and volumes by 2% on average. Its competing phases and elements may have used any of our builds. Put on one zero, their energies agreed within 0.13 meV per atom in nine of ten, but about one magnetic run in fifty ended in another state."}, "notes": ["A learned potential took the relaxation's first steps, and DFT finished it. No distortion of lower symmetry was looked for, except any that an order of spins or orbitals brings, so the crystal may be unstable against one.", "The values with spin–orbit coupling rest on a further run, with no atom moved and the spins started along c. All the others leave it out.", "The hull is built from a list of measured and predicted phases of these elements, in the same method. Most of those were relaxed by a learned potential and then loosely by DFT, which in a few left the potential's cell as it was.", "In our tests the cohesive energies of 22 transition metals missed by 0.4 eV per atom on average, and a compound carries its elements' errors in proportion.", "The states at the Fermi level are averaged over about 0.1 eV.", "A label such as Pd1 counts that element's sites, in the structure's order.", "The formation energy is relative to antiferromagnetic δ-Mn (lower in r²SCAN than its usual form), fcc Pd (ferromagnetic in r²SCAN, unlike the real metal; the moments lower that metal by about 10 meV per Pd atom) and fcc Au.", "r²SCAN can give a metal moments that are too large, or that the real one lacks, and can choose the wrong order."], "values": {"formation_energy_eV_per_atom": -0.298, "energy_above_hull_meV_per_atom": 98, "cohesive_energy_eV_per_atom": 3.93, "band_gap_eV": 0.0, "states_at_fermi_level_per_eV_per_atom": 0.25, "unenhanced_sommerfeld_coefficient_mJ_per_K2_per_mol_of_atoms": 0.58, "density_g_per_cm3": 13.24, "volume_Å3_per_atom": 15.99, "magnetic_order": "ferromagnetic", "kind_of_order_is_decided_in_this_method": true, "net_moment_μB_per_formula_unit": 8.74, "formation_energy_with_spin_orbit_eV_per_atom": -0.305, "band_gap_with_spin_orbit_eV": 0.0, "states_at_fermi_level_with_spin_orbit_per_eV_per_atom": 0.26, "dimensions_of_bonding": 3, "is_polar": false, "nearest_neighbours_Å": {"Mn–Au": 2.71, "Mn–Pd": 2.73, "Pd–Au": 2.76, "Pd–Pd": 2.79}, "neighbours": {"Mn": "5 Au (2 at 2.71, 2 at 2.74 and 1 at 2.90 Å) and 5 Pd (2 at 2.73, 2 at 2.74 and 1 at 2.86 Å)", "Pd1": "4 Pd at 2.79 Å, 4 Au at 2.79 Å and 2 Mn at 2.86 Å", "Pd2": "4 Mn (2 at 2.73 and 2 at 2.74 Å), 3 Au (1 at 2.76 and 2 at 2.78 Å) and 3 Pd (2 at 2.79 and 1 at 2.98 Å)", "Au1": "4 Pd at 2.78 Å, 4 Au at 2.80 Å and 2 Mn at 2.90 Å", "Au2": "4 Mn (2 at 2.71 and 2 at 2.74 Å), 3 Pd (1 at 2.76 and 2 at 2.79 Å) and 3 Au (2 at 2.80 and 1 at 3.02 Å)"}, "shortest_distances_of_other_pairs_Å": {"Mn–Mn": 3.33}, "lowest_mixture_of_other_formulas": [{"formula": "MnPd2Au", "space_group": "P4/mmm", "share_of_atoms": 0.5, "formation_energy_eV_per_atom": -0.409, "structure_is_from": "Alexandria"}, {"formula": "MnPdAu2", "space_group": "I-4m2", "share_of_atoms": 0.5, "formation_energy_eV_per_atom": -0.345, "structure_is_from": "OQMD"}], "energy_above_that_mixture_meV_per_atom": 79}, "structure": {"cell": {"a": 4.701, "b": 4.722, "c": 11.525}, "sites": [["Mn", "4i", 0, 0, 0.248], ["Pd", "2a", 0, 0, 0], ["Pd", "4j", 0.5, 0, 0.3709], ["Au", "2c", 0.5, 0.5, 0], ["Au", "4j", 0.5, 0, 0.131]], "relaxed_in": "r²SCAN", "before_relaxation": {"source": "a calculated one from the Alexandria database", "space_group": "Immm", "cell": {"a": 4.727, "b": 4.747, "c": 11.617}, "sites": [["Mn", "4i", 0, 0, 0.2478], ["Pd", "2a", 0, 0, 0], ["Pd", "4j", 0.5, 0, 0.37], ["Au", "2c", 0.5, 0.5, 0], ["Au", "4j", 0.5, 0, 0.1315]]}}, "notes_on_the_results": {"notes": ["The crystal lies 98 meV per atom above another structure of this formula, one from our own calculations in space group Cmmm. That structure has a formation energy of −0.396 eV per atom and 15.8 Å³ per atom, and is listed with 8 atoms in its primitive cell. On its own mesh of k-points, that structure's gap is zero in r²SCAN."]}, "run_times": {"relaxation_and_ground_state": ["The learned potential PET-OMat, first guess at the structure, which DFT may not use (8 atoms): 9 s on 4 vCPUs (AMD EPYC).", "r²SCAN single point, 7 runs (8 atoms, spin-polarised): from 10 s (64 k-points) to 31 s (432 k-points, light settings) on 4 vCPUs (AMD EPYC), summing to 2.9 min.", "r²SCAN single point, 11 runs (spin-polarised): from 15 s (16 atoms, 196 k-points, light settings) to 54 s (32 atoms, 128 k-points, light settings) on 16 vCPUs (AMD EPYC), summing to 4.5 min.", "r²SCAN relaxation, 2 runs (spin-polarised, 5 steps): 15 s (8 atoms, 288 k-points) and 64 s (16 atoms, 432 k-points) on 16 vCPUs (AMD EPYC).", "r²SCAN single point with band energies (8 atoms, 864 k-points, bands at 258 k-points, spin-polarised): 27 s on 16 vCPUs (AMD EPYC).", "r²SCAN single point with density of states (8 atoms, 147 k-points, 1,176-point k-mesh for the density of states, spin-polarised): 19 s on 16 vCPUs (AMD EPYC).", "r²SCAN+SOC single point with density of states (8 atoms, 147 k-points, 1,176-point k-mesh for the density of states): 24 s on 16 vCPUs (AMD EPYC).", "Together these used 2.1 vCPU-hours."]}}